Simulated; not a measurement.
{"formula": "YbAgSi", "space_group": "P-62m", "property": "optical response and colour of a metal", "method": {"name": "r²SCAN", "program": "dft", "known_error": "In our tests on 21 metals, its reflectance near 633 nm missed the measured one by 4 percentage points in the median, but by 19 to 28 in copper, TiN and AuAl₂, and in an earlier test by 38 in VN."}, "notes": ["The spectrum is that of independent particles, without local fields or spin–orbit coupling. The free electrons' damping isn't calculated, but taken as 0.1 eV. The transitions between bands are smeared by 0.1 eV, and their lifetimes, which would smooth peaks and dips, are left out.", "A reflectance is a flat surface's at normal incidence, and the colour is that of its mirror reflection in daylight. They and ε are means over polarisations. The film is free-standing and has that mean ε, and the sunlight is AM1.5G. The sphere is far smaller than the wavelength, and a value for a range is a mean over photon energy.", "r²SCAN puts the filled d bands of Ag too high, so any transitions from them begin too low, in a true metal by some tenths of an eV. These are the figures of the magnetic order that is given, and can change much with that order. The plasma energy and colour can be far off if the moments are false. Correlation, which makes the electrons of a narrow f band heavier, is left out, so the real plasma energies are probably lower. r²SCAN misplaces the f levels of Yb, so the transitions from or to them are unreliable.", "The lowest plasmon is taken as the first energy at which ε₁ rises through zero with an ε₂ under 2, or under 5 if that zero is sharp. The strongest peak of energy loss can lie far higher. Over 8 eV ε₁ often grazes zero, so the plasmon can be many eV wide, and another zero could have counted. Its energy hasn't been tested against measurement.", "The remaining notes are on the crystal's structure and ground state.", "A real form can lie above another if it is made at high pressure or temperature. DFT can also misrank two forms, as r²SCAN puts rutile above anatase, and hcp Co above bcc.", "r²SCAN binds trivalent Yb too weakly, by about 0.6 eV for each Yb atom beyond its usual error, and divalent YbCl₂ by 0.4, in our tests against measurement. It also puts Yb's filled 4f levels too high, which narrows the gap of a compound of divalent Yb or closes it."], "caution": "The crystal's structure or ground state is in some doubt; see the notes after the results.", "structure": {"cell": {"a": 6.981, "c": 4.219}, "sites": [["Yb", "3f", 0.4232, 0, 0], ["Ag", "3g", 0.7538, 0, 0.5], ["Si", "1a", 0, 0, 0], ["Si", "2d", "1/3", "2/3", 0.5]], "relaxed_in": "r²SCAN", "starting_structure": "a measured one from the Crystallography Open Database"}, "values": {"unscreened_plasma_energy_of_free_electrons_eV": 2.89, "least_unscreened_plasma_energy_over_polarisations_eV": 2.61, "polarisation_of_plasmon_and_onset": "along c", "lowest_plasmon_eV": 15.31, "interband_onset_eV": null, "reflectance_percent": {"450 nm": 45, "550 nm": 43, "633 nm": 42, "650 nm": 42}, "permittivity_at_633_nm": {"ε1": 6.0, "ε2": 13}, "interband_ε2": {"0.5 eV": 47, "0.75 eV": 26, "1 eV": 16, "1.25 eV": 12, "1.5 eV": 11, "2 eV": 13, "3 eV": 14, "5 eV": 7.1}, "colour_CIELAB": {"L*": 71, "a*": 0, "b*": -1, "C*": 2}, "sunlight_absorbed_by_an_opaque_piece_percent": 51, "daylight_through_a_10_nm_film_percent": 32, "width_of_hyperbolic_range_eV": 0.0, "absorption_of_a_small_sphere_in_water_um2_per_um3": {"400 to 700 nm": 14, "700 to 1350 nm": 9.1}, "mean_interband_ε2_from_800_to_2500_nm": 20}, "ground_state": {"method": "r²SCAN", "program": "dft", "energy_above_hull_meV_per_atom": 19, "magnetic_order": "ferromagnetic", "kind_of_order_is_decided_in_this_method": false}, "notes_on_the_results": {"notes": ["The free electrons' plasma energy is 2.89 eV (2.6 across c and 3.4 along c). The plasmon is given for light polarised along c, where the crystal conducts best. That polarisation's ε₁ first rises through zero at 1.50 eV, but with an ε₂ of 12 that is too damped to count as a plasmon. The lowest zero that is sharp, or has little loss, is the plasmon at 15.31 eV.", "Up to 8 eV, the mean ε₂ of the transitions between bands has a local peak of 15 at 2.7 eV. For light polarised along c, the ε₂ of the transitions between bands is already over 1 at 0.3 eV, the lowest energy that is looked at, so no onset is given. A clear window, in which it stays under 1 just above the plasmon, is looked for only where the plasmon lies under 5 eV.", "At 633 nm, depending on the polarisation, it reflects 42% across c and 44% along c, a contrast of 2 points.", "The absorption of a small sphere of it in water has no strong, clear peak between 0.5 and 5 eV, but rises to 73 μm² per μm³ by 5 eV. The sphere's plasmon needs ε₁ near −3.5 and a small ε₂.", "From 3.21 eV to 3.86 eV, ε₁ is negative for one polarisation and positive for another, and that is the widest of several such stretches. But to count as hyperbolic it has to be larger in size than ε₂ in both, and no such range is 0.05 eV wide. Within that stretch it comes nearest at 3.67 eV, where ε is −2.5 + 13i across c and 2.0 + 11i along c.", "The remaining notes are on the crystal's structure and ground state.", "Another structure of this formula, one built by analogy with a form of YbAgSn, in space group P-6m2, lies 16 meV per atom below the crystal.", "The magnetic order is undecided, since the lowest states are too close to rank with confidence. DFT often gives a metal weak moments that the real one lacks, so this one's may not be real.", "Spin–orbit coupling takes the ground state's density of states at the Fermi level from 1.74 to 2.17 per eV per atom. So large a change may come from a sharp peak, and is then unreliable.", "Spin–orbit coupling takes the ground state's largest spin moment from 0.40 to 0.25 μB."]}, "run_times": {"this_property": ["r²SCAN single point with independent-particle optics (9 atoms, 576 k-points, 67 empty bands, spin-polarised): 68 min on 4 vCPUs (AMD EPYC)."]}}